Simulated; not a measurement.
{"formula": "Nd2MgSnO6", "space_group": "P2_1/c", "property": "shifts of the vibrations at Γ with pressure", "method": {"name": "harmonic modes at Γ, from force constants by perturbation theory in r²SCAN, in cells with 2% less and more volume, with the shape and atoms relaxed", "program": "Our DFT code, with our own scripts for the modes and their slopes", "known_error": "In our tests on 14 insulators without moments, half of 62 measured slopes, all under 10 cm⁻¹ per GPa, were met within 0.4, and nine in ten within 1.1."}, "notes": ["A Grüneisen parameter is −d ln ν/d ln V, and a slope is that times the frequency over the bulk modulus, both at zero pressure and 0 K.", "In our tests, two codes' Grüneisen parameters differed by up to 0.15 for lines above 170 cm⁻¹, and mostly by up to 0.4 for those from 90 to 150, and none under 90 was compared. For a line near 90 cm⁻¹ that pressure softens fast, they were −5.9 and −4.4.", "Polar modes are taken at their transverse frequencies.", "The cell's angles change too, so the axes' changes needn't add up to the volume's.", "Our tests of these vibrations against measurement had no crystal with a partly filled 4f shell in the core.", "The values leave out spin–orbit coupling.", "The remaining notes are on the crystal's structure and ground state.", "Nd is calculated as trivalent, with its 4f electrons held in the core, so their moment and levels are left out. Its PAW file is pslibrary's, regenerated with an added f projector that was set by agreement with VASP.", "The gap in r²SCAN is usually too narrow, but the 4f levels that are left out, above all Pr's and Tb's, can really lie inside a wide gap, and make the real one narrower still.", "The ground state's values with spin–orbit coupling are our DFT code's without it, plus the changes that VASP finds in r²SCAN, since our DFT code can't add it with our PAW files that hold 4f electrons in the core."], "structure": {"cell": {"a": 5.538, "b": 5.748, "c": 9.663, "beta": 124.67}, "sites": [["Nd", "4e", 0.2337, 0.056, 0.7494], ["Mg", "2a", 0, 0, 0], ["Sn", "2d", 0.5, 0, 0.5], ["O", "4e", 0.1494, 0.2003, 0.4471], ["O", "4e", 0.2464, 0.7045, 0.4453], ["O", "4e", 0.3533, 0.0347, 0.2514]], "relaxed_in": "r²SCAN", "starting_structure": "a calculated one from the Open Quantum Materials Database"}, "values": {"highest_mode_slope_cm-1_per_GPa": 6.3, "highest_mode_gruneisen_parameter": 1.51, "least_gruneisen_parameter_of_modes_from_50_cm-1": 0.37, "modes": [{"frequency_cm-1": 88, "symmetry": "Au", "allowed_in": "infrared", "gruneisen_parameter": 1.8, "slope_cm-1_per_GPa": 1.0, "kinetic_energy_and_motion": "Nd 73%"}, {"frequency_cm-1": 109, "symmetry": "Ag", "allowed_in": "Raman", "gruneisen_parameter": 0.7, "slope_cm-1_per_GPa": 0.5, "kinetic_energy_and_motion": "Nd 95%"}, {"frequency_cm-1": 113, "symmetry": "Bg", "allowed_in": "Raman", "gruneisen_parameter": 1.2, "slope_cm-1_per_GPa": 0.8, "kinetic_energy_and_motion": "Nd 97%"}, {"frequency_cm-1": 113, "symmetry": "Au", "allowed_in": "infrared", "gruneisen_parameter": 1.6, "slope_cm-1_per_GPa": 1.1, "kinetic_energy_and_motion": "Nd 77%, Sn 17%"}, {"frequency_cm-1": 118, "symmetry": "Bu", "allowed_in": "infrared", "gruneisen_parameter": 1.1, "slope_cm-1_per_GPa": 0.8, "kinetic_energy_and_motion": "Nd 61%, Sn 32%"}, {"frequency_cm-1": 132, "symmetry": "Ag", "allowed_in": "Raman", "gruneisen_parameter": 2.5, "slope_cm-1_per_GPa": 2.1, "kinetic_energy_and_motion": "Nd 94%"}, {"frequency_cm-1": 137, "symmetry": "Ag", "allowed_in": "Raman", "gruneisen_parameter": 1.9, "slope_cm-1_per_GPa": 1.7, "kinetic_energy_and_motion": "Nd 83%, O 17%"}, {"frequency_cm-1": 145, "symmetry": "Bg", "allowed_in": "Raman", "gruneisen_parameter": 2.3, "slope_cm-1_per_GPa": 2.1, "kinetic_energy_and_motion": "Nd 83%, O 17%"}, {"frequency_cm-1": 160, "symmetry": "Bu", "allowed_in": "infrared", "gruneisen_parameter": 2.4, "slope_cm-1_per_GPa": 2.4, "kinetic_energy_and_motion": "Nd 38%, O 37%, Sn 21%"}, {"frequency_cm-1": 161, "symmetry": "Bg", "allowed_in": "Raman", "gruneisen_parameter": 1.3, "slope_cm-1_per_GPa": 1.4, "kinetic_energy_and_motion": "Nd 95%"}, {"frequency_cm-1": 163, "symmetry": "Au", "allowed_in": "infrared", "gruneisen_parameter": 1.3, "slope_cm-1_per_GPa": 1.4, "kinetic_energy_and_motion": "Sn 42%, Nd 27%, O 25%"}, {"frequency_cm-1": 168, "symmetry": "Bu", "allowed_in": "infrared", "gruneisen_parameter": 1.5, "slope_cm-1_per_GPa": 1.6, "kinetic_energy_and_motion": "Nd 37%, Sn 36%, O 22%"}, {"frequency_cm-1": 173, "symmetry": "Bu", "allowed_in": "infrared", "gruneisen_parameter": 1.29, "slope_cm-1_per_GPa": 1.4, "kinetic_energy_and_motion": "Sn 38%, Nd 29%, O 22%"}, {"frequency_cm-1": 187, "symmetry": "Au", "allowed_in": "infrared", "gruneisen_parameter": 0.91, "slope_cm-1_per_GPa": 1.1, "kinetic_energy_and_motion": "Sn 79%, O 16%"}, {"frequency_cm-1": 188, "symmetry": "Au", "allowed_in": "infrared", "gruneisen_parameter": 1.36, "slope_cm-1_per_GPa": 1.6, "kinetic_energy_and_motion": "Nd 45%, Sn 29%, O 18%"}, {"frequency_cm-1": 211, "symmetry": "Bg", "allowed_in": "Raman", "gruneisen_parameter": 0.87, "slope_cm-1_per_GPa": 1.2, "kinetic_energy_and_motion": "O 90%"}, {"frequency_cm-1": 233, "symmetry": "Ag", "allowed_in": "Raman", "gruneisen_parameter": 1.06, "slope_cm-1_per_GPa": 1.6, "kinetic_energy_and_motion": "O 80%, Nd 20%"}, {"frequency_cm-1": 252, "symmetry": "Au", "allowed_in": "infrared", "gruneisen_parameter": 1.14, "slope_cm-1_per_GPa": 1.8, "kinetic_energy_and_motion": "O 73%, Sn 21%"}, {"frequency_cm-1": 267, "symmetry": "Bg", "allowed_in": "Raman", "gruneisen_parameter": 0.37, "slope_cm-1_per_GPa": 0.6, "kinetic_energy_and_motion": "O 98%"}, {"frequency_cm-1": 273, "symmetry": "Bu", "allowed_in": "infrared", "gruneisen_parameter": 0.77, "slope_cm-1_per_GPa": 1.3, "kinetic_energy_and_motion": "O 66%, Sn 31%"}, {"frequency_cm-1": 273, "symmetry": "Au", "allowed_in": "infrared", "gruneisen_parameter": 1.93, "slope_cm-1_per_GPa": 3.4, "kinetic_energy_and_motion": "O 51%, Mg 44%"}, {"frequency_cm-1": 283, "symmetry": "Bu", "allowed_in": "infrared", "gruneisen_parameter": 0.79, "slope_cm-1_per_GPa": 1.4, "kinetic_energy_and_motion": "O 49%, Sn 42%"}, {"frequency_cm-1": 288, "symmetry": "Ag", "allowed_in": "Raman", "gruneisen_parameter": 1.16, "slope_cm-1_per_GPa": 2.1, "kinetic_energy_and_motion": "O 96%"}, {"frequency_cm-1": 296, "symmetry": "Bu", "allowed_in": "infrared", "gruneisen_parameter": 1.96, "slope_cm-1_per_GPa": 3.7, "kinetic_energy_and_motion": "Mg 49%, O 36%"}, {"frequency_cm-1": 298, "symmetry": "Au", "allowed_in": "infrared", "gruneisen_parameter": 0.88, "slope_cm-1_per_GPa": 1.7, "kinetic_energy_and_motion": "O 77%"}, {"frequency_cm-1": 315, "symmetry": "Ag", "allowed_in": "Raman", "gruneisen_parameter": 0.75, "slope_cm-1_per_GPa": 1.5, "kinetic_energy_and_motion": "O 98%"}, {"frequency_cm-1": 320, "symmetry": "Au", "allowed_in": "infrared", "gruneisen_parameter": 1.55, "slope_cm-1_per_GPa": 3.2, "kinetic_energy_and_motion": "Mg 40%, O 35%, Sn 24%"}, {"frequency_cm-1": 326, "symmetry": "Bg", "allowed_in": "Raman", "gruneisen_parameter": 1.84, "slope_cm-1_per_GPa": 3.8, "kinetic_energy_and_motion": "O 94%"}, {"frequency_cm-1": 336, "symmetry": "Bu", "allowed_in": "infrared", "gruneisen_parameter": 1.31, "slope_cm-1_per_GPa": 2.8, "kinetic_energy_and_motion": "Mg 58%, O 32%"}, {"frequency_cm-1": 345, "symmetry": "Au", "allowed_in": "infrared", "gruneisen_parameter": 1.53, "slope_cm-1_per_GPa": 3.4, "kinetic_energy_and_motion": "Mg 48%, O 36%"}, {"frequency_cm-1": 346, "symmetry": "Bu", "allowed_in": "infrared", "gruneisen_parameter": 1.14, "slope_cm-1_per_GPa": 2.5, "kinetic_energy_and_motion": "Mg 49%, O 43%"}, {"frequency_cm-1": 357, "symmetry": "Au", "allowed_in": "infrared", "gruneisen_parameter": 1.65, "slope_cm-1_per_GPa": 3.8, "kinetic_energy_and_motion": "Mg 58%, O 40%"}, {"frequency_cm-1": 370, "symmetry": "Ag", "allowed_in": "Raman", "gruneisen_parameter": 0.97, "slope_cm-1_per_GPa": 2.3, "kinetic_energy_and_motion": "O 98%"}, {"frequency_cm-1": 372, "symmetry": "Bg", "allowed_in": "Raman", "gruneisen_parameter": 1.11, "slope_cm-1_per_GPa": 2.6, "kinetic_energy_and_motion": "O 96%"}, {"frequency_cm-1": 374, "symmetry": "Au", "allowed_in": "infrared", "gruneisen_parameter": 1.87, "slope_cm-1_per_GPa": 4.5, "kinetic_energy_and_motion": "O 59%, Mg 36%; stretches Mg–O"}, {"frequency_cm-1": 375, "symmetry": "Bu", "allowed_in": "infrared", "gruneisen_parameter": 1.78, "slope_cm-1_per_GPa": 4.2, "kinetic_energy_and_motion": "O 65%, Mg 27%"}, {"frequency_cm-1": 381, "symmetry": "Bu", "allowed_in": "infrared", "gruneisen_parameter": 2.1, "slope_cm-1_per_GPa": 5.1, "kinetic_energy_and_motion": "Mg 51%, O 38%; stretches Mg–O"}, {"frequency_cm-1": 396, "symmetry": "Bu", "allowed_in": "infrared", "gruneisen_parameter": 1.52, "slope_cm-1_per_GPa": 3.8, "kinetic_energy_and_motion": "O 70%, Mg 24%; stretches Mg–O"}, {"frequency_cm-1": 426, "symmetry": "Au", "allowed_in": "infrared", "gruneisen_parameter": 1.23, "slope_cm-1_per_GPa": 3.3, "kinetic_energy_and_motion": "O 77%, Mg 15%"}, {"frequency_cm-1": 426, "symmetry": "Ag", "allowed_in": "Raman", "gruneisen_parameter": 1.59, "slope_cm-1_per_GPa": 4.3, "kinetic_energy_and_motion": "O 100%"}, {"frequency_cm-1": 438, "symmetry": "Ag", "allowed_in": "Raman", "gruneisen_parameter": 1.39, "slope_cm-1_per_GPa": 3.9, "kinetic_energy_and_motion": "O 100%"}, {"frequency_cm-1": 440, "symmetry": "Bg", "allowed_in": "Raman", "gruneisen_parameter": 1.25, "slope_cm-1_per_GPa": 3.5, "kinetic_energy_and_motion": "O 99%"}, {"frequency_cm-1": 466, "symmetry": "Bg", "allowed_in": "Raman", "gruneisen_parameter": 1.66, "slope_cm-1_per_GPa": 4.9, "kinetic_energy_and_motion": "O 100%; stretches Sn–O and Mg–O"}, {"frequency_cm-1": 477, "symmetry": "Bu", "allowed_in": "infrared", "gruneisen_parameter": 0.73, "slope_cm-1_per_GPa": 2.2, "kinetic_energy_and_motion": "O 94%"}, {"frequency_cm-1": 478, "symmetry": "Ag", "allowed_in": "Raman", "gruneisen_parameter": 1.9, "slope_cm-1_per_GPa": 5.8, "kinetic_energy_and_motion": "O 100%; stretches Sn–O"}, {"frequency_cm-1": 484, "symmetry": "Ag", "allowed_in": "Raman", "gruneisen_parameter": 1.74, "slope_cm-1_per_GPa": 5.4, "kinetic_energy_and_motion": "O 100%; stretches Sn–O"}, {"frequency_cm-1": 513, "symmetry": "Au", "allowed_in": "infrared", "gruneisen_parameter": 1.56, "slope_cm-1_per_GPa": 5.1, "kinetic_energy_and_motion": "O 83%, Mg 16%; stretches Mg–O"}, {"frequency_cm-1": 518, "symmetry": "Bg", "allowed_in": "Raman", "gruneisen_parameter": 0.98, "slope_cm-1_per_GPa": 3.2, "kinetic_energy_and_motion": "O 100%"}, {"frequency_cm-1": 558, "symmetry": "Bu", "allowed_in": "infrared", "gruneisen_parameter": 1.84, "slope_cm-1_per_GPa": 6.6, "kinetic_energy_and_motion": "O 94%; stretches Sn–O"}, {"frequency_cm-1": 564, "symmetry": "Au", "allowed_in": "infrared", "gruneisen_parameter": 1.81, "slope_cm-1_per_GPa": 6.5, "kinetic_energy_and_motion": "O 93%; stretches Sn–O"}, {"frequency_cm-1": 566, "symmetry": "Au", "allowed_in": "infrared", "gruneisen_parameter": 1.94, "slope_cm-1_per_GPa": 7.0, "kinetic_energy_and_motion": "O 91%; stretches Sn–O"}, {"frequency_cm-1": 572, "symmetry": "Bu", "allowed_in": "infrared", "gruneisen_parameter": 2.06, "slope_cm-1_per_GPa": 7.5, "kinetic_energy_and_motion": "O 93%; stretches Sn–O"}, {"frequency_cm-1": 585, "symmetry": "Au", "allowed_in": "infrared", "gruneisen_parameter": 1.41, "slope_cm-1_per_GPa": 5.3, "kinetic_energy_and_motion": "O 91%; stretches Sn–O"}, {"frequency_cm-1": 591, "symmetry": "Bu", "allowed_in": "infrared", "gruneisen_parameter": 1.58, "slope_cm-1_per_GPa": 6.0, "kinetic_energy_and_motion": "O 95%; stretches Sn–O"}, {"frequency_cm-1": 600, "symmetry": "Bg", "allowed_in": "Raman", "gruneisen_parameter": 1.66, "slope_cm-1_per_GPa": 6.4, "kinetic_energy_and_motion": "O 98%; stretches Sn–O and Mg–O"}, {"frequency_cm-1": 645, "symmetry": "Bg", "allowed_in": "Raman", "gruneisen_parameter": 1.38, "slope_cm-1_per_GPa": 5.7, "kinetic_energy_and_motion": "O 100%; stretches Sn–O"}, {"frequency_cm-1": 652, "symmetry": "Ag", "allowed_in": "Raman", "gruneisen_parameter": 1.51, "slope_cm-1_per_GPa": 6.3, "kinetic_energy_and_motion": "O 100%; stretches Sn–O"}], "bulk_modulus_GPa": 157, "percent_change_of_axes_for_1_percent_of_volume": {"a": 0.29, "b": 0.35, "c": 0.34}}, "ground_state": {"method": "r²SCAN", "program": "our DFT code", "energy_above_hull_meV_per_atom": 0, "magnetic_order_without_4f_moments": "none"}, "notes_on_the_results": {"notes": ["A separate calculation of its harmonic spectrum, by frozen waves, found no imaginary mode at its own wavevectors."]}, "run_times": {"this_property": ["Our DFT code, r²SCAN relaxation in a fixed cell, 9 runs (20 atoms, 150 k-points): from 15 s (2 steps) to 29 s (4 steps) on 16 vCPUs (AMD EPYC), summing to 3.1 min.", "Our DFT code, r²SCAN DFPT Γ-point phonons with their ground state, 3 runs (20 atoms, 36 k-points): 7.8 to 10 min each on 16 vCPUs (Intel Xeon), summing to 28 min.", "Together these used 8.3 vCPU-hours."]}}